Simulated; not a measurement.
{"formula": "V2MoSe2S4", "space_group": "P3m1", "property": "relaxed structure and formation energy", "method": {"name": "r²SCAN+rVV10", "program": "dft", "known_error": "On layered crystals in our tests, it missed measured formation enthalpies by 0.08 eV per atom and volumes by 1.9% on average. Its competing phases and elements may have used any of our builds. Put on one zero, their energies agreed within 0.13 meV per atom in nine of ten, but about one magnetic run in fifty ended in another state."}, "notes": ["A learned potential took the relaxation's first steps, and DFT finished it. No distortion of lower symmetry was looked for, except any that an order of spins or orbitals brings, so the crystal may be unstable against one.", "The hull is built from a list of measured and predicted phases of these elements, in the same method. Most of those were relaxed by a learned potential and then loosely by DFT, which in a few left the potential's cell as it was.", "In our tests the cohesive energies of 22 transition metals missed by 0.4 eV per atom on average, and a compound carries its elements' errors in proportion.", "A label such as V1 counts that element's sites, in the structure's order.", "The formation energy is relative to bcc V, bcc Mo, trigonal Se and orthorhombic S₈.", "Our list of phases has no other structure of this formula, so none was compared.", "r²SCAN+rVV10 can give a metal moments that are too large, or that the real one lacks, and can choose the wrong order."], "caution": "Some of these results are doubtful; see the notes after them.", "structure": {"cell": {"a": 3.221, "c": 19.275}, "sites": [["V", "1a", 0, 0, 0], ["V", "1b", "1/3", "2/3", 0.3143], ["Mo", "1a", 0, 0, 0.6426], ["Se", "1b", "1/3", "2/3", 0.555], ["Se", "1b", "1/3", "2/3", 0.7301], ["S", "1a", 0, 0, 0.2381], ["S", "1a", 0, 0, 0.3906], ["S", "1b", "1/3", "2/3", 0.0763], ["S", "1b", "1/3", "2/3", 0.9237]], "relaxed_in": "r²SCAN+rVV10", "before_relaxation": {"source": "a calculated one from the Alexandria database", "space_group": "P3m1", "cell": {"a": 3.232, "c": 20.604}, "sites": [["V", "1a", 0, 0, 0], ["V", "1b", "1/3", "2/3", 0.3161], ["Mo", "1a", 0, 0, 0.6451], ["Se", "1b", "1/3", "2/3", 0.5622], ["Se", "1b", "1/3", "2/3", 0.728], ["S", "1a", 0, 0, 0.2446], ["S", "1a", 0, 0, 0.3878], ["S", "1b", "1/3", "2/3", 0.0715], ["S", "1b", "1/3", "2/3", 0.9282]]}}, "values": {"formation_energy_eV_per_atom": -0.934, "energy_above_hull_meV_per_atom": 56, "cohesive_energy_eV_per_atom": 4.67, "band_gap_eV": 0.0, "states_at_fermi_level_per_eV_per_atom": 0.19, "unenhanced_sommerfeld_coefficient_mJ_per_K2_per_mol_of_atoms": 0.44, "density_g_per_cm3": 4.64, "volume_Å3_per_atom": 19.24, "magnetic_order": "ferrimagnetic", "kind_of_order_is_decided_in_this_method": false, "net_moment_μB_per_formula_unit": 0.0, "dimensions_of_bonding": 2, "is_polar": true, "nearest_neighbours_Å": {"V–S": 2.37, "Mo–Se": 2.51}, "neighbours": {"V1 and V2": "6 S at 2.37 Å and 6 V at 3.22 Å [VS₆ trigonal prism]", "Mo": "6 Se at 2.51 Å and 6 Mo at 3.22 Å [MoSe₆ trigonal prism]", "Se1 and Se2": "3 Mo at 2.51 Å", "S1, S2, S3 and S4": "3 V at 2.37 Å"}, "lowest_mixture_of_other_formulas": [{"formula": "V3S4", "space_group": "C2/m", "share_of_atoms": 0.518, "formation_energy_eV_per_atom": -1.323, "structure_is_from": "the Materials Project"}, {"formula": "MoS2", "space_group": "P6_3/mmc", "share_of_atoms": 0.167, "formation_energy_eV_per_atom": -0.991, "structure_is_from": "the Materials Project"}, {"formula": "Mo3Se4S2", "space_group": "Cmcm", "share_of_atoms": 0.167, "formation_energy_eV_per_atom": -0.834, "structure_is_from": "our own calculations"}, {"formula": "Se", "share_of_atoms": 0.148}], "energy_above_that_mixture_meV_per_atom": 56}, "notes_on_the_results": {"notes": ["The states at the Fermi level are averaged over about 0.1 eV. Its bands overlap so little that this average may be what gives it most of them, so they and the Sommerfeld coefficient are only rough.", "Through its 6 S, each V shares edges with 6 V. Through its 6 Se, Mo shares edges with 6 Mo.", "The strongest bonds, judged by their lengths, form layers, and the shortest contact between those is S–S at 3.63 Å.", "The magnetic order is undecided, since the lowest states are too close to rank with confidence. Its opposed V moments are equal, as in an antiferromagnet, and it counts as ferrimagnetic only because no symmetry relates their sites.", "Any gap is under 0.05 eV, as the valence and conduction bands touch or nearly do.", "Its bands, in r²SCAN+rVV10, touch or overlap only slightly, and that functional can close a real gap."]}, "run_times": {"relaxation_and_ground_state": ["The learned potential PET-OMat, first guess at the structure, which DFT may not use (9 atoms): 10 s on 4 vCPUs (AMD EPYC).", "r²SCAN+rVV10 single point, 4 runs (9 atoms): from 11 s (288 k-points, light settings) to 20 s (98 k-points, spin-polarised) on 4 vCPUs (AMD EPYC), summing to 68 s.", "r²SCAN+rVV10 single point, 10 runs (spin-polarised, light settings): from 9 s (9 atoms, 576 k-points) to 2.0 min (36 atoms, 144 k-points) on 16 vCPUs (AMD EPYC), summing to 6.5 min.", "r²SCAN+rVV10 relaxation, 6 runs (spin-polarised): from 14 s (9 atoms, 288 k-points, 2 steps) to 71 s (9 atoms, 288 k-points, 7 steps) on 16 vCPUs, summing to 3.4 min.", "r²SCAN+rVV10 single point with band energies, 3 runs (9 atoms, 900 k-points, spin-polarised): from 22 s (bands at 32 k-points) to 52 s (bands at 503 k-points) on 16 vCPUs (AMD EPYC), summing to 1.7 min.", "Together these used 3.2 vCPU-hours."]}}